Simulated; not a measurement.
{"formula": "Mg12RhIn3", "space_group": "P4/mmm", "property": "relaxed structure and formation energy", "method": {"name": "r²SCAN", "program": "dft", "known_error": "On alloys and other crystals with few anions or none in our tests, it missed measured formation enthalpies by 0.05 eV per atom and volumes by 1.5% on average. Its competing phases and elements may have used any of our builds. Put on one zero, their energies agreed within 0.13 meV per atom in nine of ten, but about one magnetic run in fifty ended in another state."}, "notes": ["A learned potential took the relaxation's first steps, and DFT finished it. No distortion of lower symmetry was looked for, except any that an order of spins or orbitals brings, so the crystal may be unstable against one.", "The hull is built from a list of measured and predicted phases of these elements, in the same method. Most of those were relaxed by a learned potential and then loosely by DFT, which in a few left the potential's cell as it was.", "In our tests the cohesive energies of 22 transition metals missed by 0.4 eV per atom on average, and a compound carries its elements' errors in proportion.", "The states at the Fermi level are averaged over about 0.1 eV.", "A label such as Mg1 counts that element's sites, in the structure's order.", "The formation energy is relative to hcp Mg, fcc Rh and tetragonal In.", "Our list of phases has no other structure of this formula, so none was compared."], "structure": {"cell": {"a": 4.404, "c": 17.282}, "sites": [["Mg", "1a", 0, 0, 0], ["Mg", "1b", 0, 0, 0.5], ["Mg", "2g", 0, 0, 0.2386], ["Mg", "4i", 0, 0.5, 0.1065], ["Mg", "4i", 0, 0.5, 0.3696], ["Rh", "1c", 0.5, 0.5, 0], ["In", "1d", 0.5, 0.5, 0.5], ["In", "2h", 0.5, 0.5, 0.2397]], "relaxed_in": "r²SCAN", "before_relaxation": {"source": "a calculated one from the Alexandria database", "space_group": "P4/mmm", "cell": {"a": 4.42, "c": 17.527}, "sites": [["Mg", "1a", 0, 0, 0], ["Mg", "1b", 0, 0, 0.5], ["Mg", "2g", 0, 0, 0.2383], ["Mg", "4i", 0, 0.5, 0.1057], ["Mg", "4i", 0, 0.5, 0.3687], ["Rh", "1c", 0.5, 0.5, 0], ["In", "1d", 0.5, 0.5, 0.5], ["In", "2h", 0.5, 0.5, 0.2386]]}}, "values": {"formation_energy_eV_per_atom": -0.139, "energy_above_hull_meV_per_atom": 40, "cohesive_energy_eV_per_atom": 2.21, "band_gap_eV": 0.0, "states_at_fermi_level_per_eV_per_atom": 0.41, "unenhanced_sommerfeld_coefficient_mJ_per_K2_per_mol_of_atoms": 0.97, "density_g_per_cm3": 3.66, "volume_Å3_per_atom": 20.94, "magnetic_order": "none", "dimensions_of_bonding": 3, "is_polar": false, "nearest_neighbours_Å": {"Mg–Mg": 2.87, "Mg–Rh": 2.87, "Mg–In": 3.11}, "neighbours": {"Mg1": "8 Mg at 2.87 Å and 4 Rh at 3.11 Å [cuboctahedron]", "Mg2 and Mg3": "4 In at 3.11 Å and 8 Mg at 3.15 to 3.17 Å [cuboctahedron]", "Mg4": "8 Mg (2 at 2.87, 4 at 3.11 and 2 at 3.17 Å), 2 Rh at 2.87 Å and 2 In at 3.18 Å [cuboctahedron]", "Mg5": "8 Mg (4 at 3.11, 2 at 3.15 and 2 at 3.16 Å) and 4 In at 3.15 Å [cuboctahedron]", "Rh": "12 Mg (8 at 2.87 and 4 at 3.11 Å) [cuboctahedron]", "In1 and In2": "12 Mg at 3.11 to 3.18 Å [cuboctahedron]"}, "lowest_mixture_of_other_formulas": [{"formula": "Mg3In", "space_group": "Pm-3m", "share_of_atoms": 0.619, "formation_energy_eV_per_atom": -0.111, "structure_is_from": "the Materials Project"}, {"formula": "Mg44Rh7", "space_group": "F-43m", "share_of_atoms": 0.217, "formation_energy_eV_per_atom": -0.228, "structure_is_from": "the Materials Project"}, {"formula": "Mg3RhIn", "space_group": "Cmcm", "share_of_atoms": 0.163, "formation_energy_eV_per_atom": -0.377, "structure_is_by_analogy": true}], "energy_above_that_mixture_meV_per_atom": 40}, "notes_on_the_results": {"notes": ["No moments survive from a start with parallel spins."]}, "run_times": {"relaxation_and_ground_state": ["The learned potential PET-MAD, first guess at the structure, which DFT may not use (16 atoms): 14 s on 4 vCPUs (Intel Xeon).", "r²SCAN single point, 4 runs (16 atoms): from 13 s (98 k-points, light settings) to 23 s (256 k-points) on 4 vCPUs (AMD EPYC), summing to 76 s.", "r²SCAN relaxation (16 atoms, 144 k-points, 4 steps): 12 s on 16 vCPUs (AMD EPYC).", "r²SCAN single point with band energies (16 atoms, 243 k-points, bands at 100 k-points): 13 s on 16 vCPUs (AMD EPYC).", "Together these used 13 vCPU-minutes."]}}